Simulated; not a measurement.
{"formula": "SnO", "space_group": "P4/nmm", "property": "point defect", "of": {"defect": "Li on Sn's site"}, "method": {"name": "HSE06 supercell at one k-point, with the atoms relaxed from where r²SCAN+rVV10 left them after a search in PBEsol, and corrected for its size, with r²SCAN+rVV10's changes of energy in a larger supercell of 100 atoms", "program": "VASP 6.6.1, with our DFT code for the band gap and the permittivities, our DFT code for the step to the valence-band top and the gap's change on relaxing, and pydefect 0.10.1 for the correction", "known_error": "Only two deep acceptors' levels were checked, which were 0.06 and 0.13 eV deeper than measured; those tests had no larger supercell, no relaxation in the hybrid and no host whose gap r²SCAN closes. Any check of this hybrid's levels against measurement, here or in the notes, used r²SCAN's step from the supercell's highest filled level to the valence-band top. None was repeated with the hybrid's own step, which is used here. That step is calculated in our DFT code, and is taken to be the same in VASP."}, "notes": ["Charges from +1 to −1 were calculated, in a supercell of 48 atoms whose images lie 9.7 Å apart. There, at one mean-value k-point, away from Γ, VASP relaxed eight defect structures with PBEsol, and then, with r²SCAN+rVV10, the best at each charge that the defect held. A relaxation stops, often at its first step in the second functional, once it is predicted to gain under 4 meV more in the first or 8 meV in the second, and that gain is counted. One that runs out of steps may have up to 50 meV left. The size correction (after Kumagai and Oba) uses a static permittivity of 12 to 22 by axis, from our DFT code's perturbation theory with r²SCAN. That functional gives this crystal next to no gap, so the permittivity is a rough one, from a coarse k-mesh that avoids the points of high symmetry.", "A shallow level's depth isn't the hybrid's own, since the model takes its mass and permittivity from the study in r²SCAN.", "The values leave out spin–orbit coupling."], "caution": "Some of these results are doubtful; see the notes after them.", "structure": {"origin_choice": 2, "cell": {"a": 3.794, "c": 4.767}, "sites": [["Sn", "2c", 0.25, 0.25, 0.2403], ["O", "2a", 0.75, 0.25, 0]], "relaxed_in": "r²SCAN+rVV10", "starting_structure": "a measured one from the Crystallography Open Database"}, "values": {"host_band_gap_eV": 0.34, "stable_charges": [0, -1], "transition_levels": [{"charges": "0/-1", "above_valence_band_eV": 0.11, "below_conduction_band_eV": 0.23, "kind": "shallow acceptor"}]}, "ground_state": {"method": "r²SCAN+rVV10", "program": "our DFT code", "energy_above_hull_meV_per_atom": 39, "magnetic_order": "none"}, "notes_on_the_results": {"notes": ["VASP then relaxed the perfect cell and three of the defect's structures in HSE06, on the same lattice but without dispersion forces. The perfect cell's atoms moved by up to 0.01 Å, which gained 0.02 eV, and the defect's structures were given the same moves beforehand. The valence-band top is the perfect cell's highest level, moved by HSE06's own step from its k-point to the true top. The gap of 0.34 eV is HSE06's by our DFT code on r²SCAN's structure, plus the 0.07 eV by which relaxing widened it in the crystal's own cell. The step from the perfect cell's highest filled level to the valence-band top is 0.27 eV, by two HSE06 runs in our DFT code: the relaxed perfect supercell at its one k-point, and the crystal's own cell on a k-mesh, with its atoms given that part of the supercell's moves which keeps the crystal's symmetry. Having only one k-point shifts that level, usually downwards through the exact exchange, and counting the step from it cancels that error.", "With r²SCAN+rVV10, VASP also relaxed the states that are stable or nearly so in a larger supercell, of 100 atoms whose images lie 12.3 Å apart, and corrected them likewise. That changed their energies by +0.04 eV at −1. HSE06 wasn't run in that cell, and its energies at those charges are given the same changes.", "As the Fermi level rises through the gap, the defect's charge goes from 0 to −1. (0/−1) is shallow: no deeper state of its hole was found, and a hydrogen-like model with a calculated band mass of 2.6 free-electron masses binds it by roughly 0.11 eV. No positive state was found to be stable in the gap.", "Counting from the valence-band top, the study from r²SCAN+rVV10's energies, in HSE06's gap of 0.27 eV on r²SCAN's structure, has (0/−1) shallow, about 0.11 eV from the valence-band top by a hydrogen-like model.", "At a charge of −1, it has 4 O at 2.02 Å, where Sn had 4 O at 2.21 Å, and lies 0.7 Å off the site.", "In HSE06 some of the charge is in a band at a charge of 0, so that state is left out.", "The defect's own relaxation in HSE06 gained 0.04 eV at +1 and 0.01 eV at −1.", "These further numbers aren't settled. A state at a charge of 0 isn't counted, since some of the charge is in a band. If it is counted, then by HSE06's own states, at +1, 0 and −1, (0/−1) lies 0.02 eV inside the valence band. The energy of so spread a hole depends on the cell. At its one k-point, the perfect crystal's highest filled level lies 0.27 eV below the valence-band top, and the hole gains up to 0.16 eV by exchange with itself.", "With so narrow a gap in r²SCAN the bands are far from parabolic, so the band mass is rough, and so is a shallow level's depth. Only the nearest neighbours are listed, so longer bonds may be left out.", "The remaining notes are on the crystal's structure and ground state.", "Only estimates put some other structures of this formula higher, so one may still be lower. They rest partly on a stored DFT result in our DFT code's r²SCAN+rVV10, and partly on structures that a learned potential relaxed, and DFT didn't.", "The ground state's bands, in r²SCAN+rVV10, touch or overlap only slightly, and that functional can close a real gap."]}, "run_times": {"this_property": ["Our DFT code, r²SCAN single point, 2 runs (4 atoms): 3 s (150 k-points) and 3 s (588 k-points) on 4 vCPUs (AMD EPYC).", "Our DFT code, r²SCAN single point with band energies, 3 runs (4 atoms): from 3 s (320 k-points, bands at 12 k-points) to 4 s (320 k-points, bands at 175 k-points) on 4 vCPUs (AMD EPYC), summing to 10 s.", "Our DFT code, r²SCAN single point with band energies (4 atoms, 320 k-points, bands at 899 k-points): 4 s on 16 vCPUs (AMD EPYC).", "Our DFT code, HSE06 single point with band energies (4 atoms, 216 k-points, bands at 1 k-point): 10 s on 16 vCPUs (AMD EPYC).", "Our DFT code, r²SCAN DFPT permittivity and Born charges with their ground state (4 atoms, 108 k-points): 29 s on 4 vCPUs (AMD EPYC).", "Our DFT code, r²SCAN DFPT Γ-point phonons with their ground state (4 atoms, 108 k-points): 23 s on 4 vCPUs (AMD EPYC).", "pydefect, finite-size charge corrections, 10 runs: 2 to 3 s each on 4 vCPUs, summing to 26 s.", "Our DFT code, HSE06 single point of the perfect supercell for the step to the valence-band top (48 atoms, 1 k-point): 18 s on 16 vCPUs (Intel Xeon).", "Our DFT code, HSE06 single point with band edges, on the relaxed atoms, for the step to the valence-band top (4 atoms, 294 k-points): 11 s on 16 vCPUs (Intel Xeon).", "Our DFT code, HSE06 single point with band edges for the step to the valence-band top (4 atoms, 294 k-points): 7 s on 16 vCPUs (Intel Xeon).", "Its runs, timed or not, include those on the perfect crystal, and the semilocal search for the defect's structures."]}}